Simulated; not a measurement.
{"formula": "Co3Si", "space_group": "Cmcm", "property": "magnetic ground state among collinear orders", "method": {"name": "r²SCAN", "program": "dft", "known_error": "On metals of V to Ni other than oxides and halides in our tests, it told rightly whether a magnet has a net moment or is an antiferromagnet in 82 of 96, made strong magnets' net moments 14% too large on average, and gave moments to 13 of 22 that have no magnetic order. Its competing phases and elements may have used any of our builds. Put on one zero, their energies agreed within 0.13 meV per atom in nine of ten, but about one magnetic run in fifty ended in another state."}, "notes": ["The moments are spins alone, and a site's is that within a sphere whose radius is about 0.4 of its atom's shortest bond.", "A label such as Co1 counts that element's sites, in the structure's order.", "Moments that are too large can reverse the polarisation's sign, as they do in iron.", "r²SCAN puts the magnetic metals Cr, Fe and Co too low in energy beside many of their compounds, so one that has been made can seem unstable, most of all where that element is among its competing phases.", "In our tests r²SCAN made most magnetic metals' net moments too large, a few by over half. A weak moment can be several times too large, and even a large one may not be real."], "caution": "Some of these results are doubtful; see the notes after them.", "structure": {"cell": {"a": 6.191, "b": 7.361, "c": 3.684}, "sites": [["Co", "4c", 0, 0.1014, 0.25], ["Co", "8g", 0.2186, 0.38, 0.25], ["Si", "4c", 0, 0.6605, 0.25]], "relaxed_in": "r²SCAN", "starting_structure": "a calculated one from the Open Quantum Materials Database"}, "values": {"magnetic_order": "ferromagnetic", "kind_of_order_is_decided_in_this_method": true, "net_moment_μB_per_formula_unit": 3.41, "magnetisation_T": 0.95, "site_moments_μB": {"Co1": 1.93, "Co2": 0.92, "Si": -0.05}, "spin_polarisation_at_fermi_level_percent": -3, "list_of_orders": [{"order": "parallel spins", "energy_meV_per_magnetic_atom": 0}, {"order": "spins opposed in none of the Co1–Co1 pairs at 2.37 Å, none of the Co1–Co2 pairs at 2.39 Å and half at 2.46 Å", "energy_meV_per_magnetic_atom": 49}, {"order": "spins opposed in none of the Co1–Co1 pairs at 2.37 Å, none of the Co1–Co2 pairs at 2.39 Å and all at 2.46 Å", "energy_meV_per_magnetic_atom": 58}, {"order": "spins opposed in all of the Co1–Co1 pairs at 2.37 Å, all of the Co1–Co2 pairs at 2.39 Å and none at 2.46 Å", "energy_meV_per_magnetic_atom": 149}]}, "ground_state": {"method": "r²SCAN", "program": "dft", "energy_above_hull_meV_per_atom": 11}, "notes_on_the_results": {"notes": ["By their coarse meshes of k-points, the list's energies can be several meV off.", "The polarisation is averaged over about 0.1 eV, and is negative since it favours the minority spin.", "The crystal lies 11 meV per atom above another structure of this formula, one built by analogy with a form of Fe₃Si, in space group Fm-3m.", "This is the lowest state found from 15 collinear starts. The list's distances and energies, per Co, are from rougher runs with fewer k-points, on the structure relaxed from parallel spins. With the two compared states relaxed and with the full k-points, the best other state lies 47 meV per Co higher. The list leaves out further states, from +110 up."]}}